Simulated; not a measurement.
{"material": "amorphous SiO₂/largely crystalline HfO₂ with an oxide layer of 50% Ba and 50% Yb", "family": "dipole layers between amorphous silica and largely crystalline hafnia", "design": {"dopant": "Ba", "codopant": "Yb", "share": 50}, "added_cations_1e14_per_cm2": {"Ba": 3.63, "Yb": 3.63}, "method": "Learned potentials made this structure. NEP89 quenched the two films, and PET-MAD relaxed them, and then, with every mass set to 25 u, melted the middle of the stack at 5000 K, held it at 3200 K for 4.5 ps, cooled it to 1400 K in 9 ps and then to 100 K, and relaxed it. r²SCAN in VASP at 420 eV (PAW, Γ point, dipole correction) then relaxed it for up to 12 steps, towards 0.12 eV/Å. Atoms tagged 0 stayed where the potentials put them, and those tagged 2 moved as one body. A threshold shift is the vacuum step of a blank, which is the same stack with a layer of HfO₂, less this stack's. The learned potential is poor for open 4f shells, so it melted Lu in place of Yb, and only the DFT relaxation tells the two apart. There Yb is trivalent, with its 4f electrons held in the core, so their levels are left out of the gap. Our DFT code has no PAW file of Eu, Gd or Yb with 4f in the core, so VASP calculated these cells. The undoped ones are our DFT code's.", "check_against_measurements": "This method missed its check: for six elements, differences between mean shifts were 0.32 V off, where 0.25 was allowed and predicting no change gives 0.44. That supports a large change's direction, and not its size. The other quantities are unchecked. No measured shift was compared for Ba. No measured shift was compared for Yb.", "limits": "There is no silicon channel, gate metal or fixed charge, and the layer was put at the interface by hand. The potentials have no explicit long-range electrostatics. PET-MAD's energies favour large dipoles more than r²SCAN's do, so it probably exaggerates differences between layers. The slab's free faces can set its gap. The melt's height is fixed by an assumed volume for each oxide, which the added thickness mostly repeats.", "note": "This is one small glass. Its step scatters from glass to glass by 0.6 to 1.2 V, depending on the layer, so only the mean of many is a prediction. A state's shares are of its weight inside VASP's PAW spheres, and another division would give other shares.", "zero_of_the_shifts": "The blank only adds HfO₂ to HfO₂, which should shift nothing, yet its vacuum step lies 0.26 ± 0.05 V from that of the stack with no layer, for an unknown cause. So the zero of these shifts is unsure by about that much, and those from the blank were mostly more negative than the measured ones.", "threshold_shift_of_all_cells_V": {"mean": -0.922, "standard_error": 0.08, "cells": 127, "mean_from_the_stack_with_no_layer": -0.654}, "r2SCAN": {"vacuum_step_hafnia_less_silica_eV": -0.239, "slab_gap_eV": 4.045, "highest_filled_state_shares": {"O": 0.89, "Si": 0.0, "Hf": 0.02, "Yb": 0.09, "Ba": 0.0}, "lowest_empty_state_shares": {"O": 0.52, "Si": 0.33, "Hf": 0.06, "Yb": 0.05, "Ba": 0.04}, "threshold_shift_V": -1.353, "largest_force_left_eV_per_angstrom": 0.121, "dopants": {"Ba": {"effective_coordination_number": 5.13, "oxygen_bond_angstrom": 2.699, "share_of_its_oxygens_on_Si": 0.59, "share_of_its_oxygens_on_Hf": 0.47}, "Yb": {"effective_coordination_number": 5.43, "oxygen_bond_angstrom": 2.198, "share_of_its_oxygens_on_Si": 0.37, "share_of_its_oxygens_on_Hf": 0.68}}, "Si_O_Si_bridges": 42, "oxygens_on_one_Si": 12, "O_O_bonds": 0}, "structure_from_the_learned_potentials": {"cell_angstrom": [10.5, 10.5, 29.0], "elements": "O O O Si O Si O Si O O O Si Si O Si O Si O O Si O O O Si Si O O O Si Si O Si O Si O Si O Si O Si O O Si O Si O O O O Si O O O O O O O O O O Si O Si O Si O O O O O Si O O O O O Hf O Hf Hf Hf Hf O O O O Hf O O Hf O O Hf O O Hf O O Hf O O O Hf O O O O Hf O Hf Hf O O O Hf O Hf O Hf O Hf O O Hf O O O O O O O O O O Hf Hf O Hf O Hf O O Hf O O O Yb O O O O O O Yb Yb Ba O Ba Yb Ba O Ba", "tags": "000101100101110000010110110111000110101010011011010010101100001101010001111121112211212122222212221121112121221222111212111222212112112122122112111111111111111111", "positions_angstrom": [[5.747, 2.725, 7.472], [1.735, 3.892, 5.503], [0.318, 4.396, 7.65], [6.104, 3.296, 8.925], [6.294, 5.914, 7.332], [3.798, 4.471, 10.396], [10.413, 4.264, 10.403], [0.259, 4.372, 6.022], [9.318, 0.576, 5.242], [6.054, 7.524, 11.82], [5.131, 6.697, 5.236], [9.57, 9.681, 10.67], [0.877, 4.802, 9.194], [10.004, 2.585, 17.588], [8.843, 1.992, 5.902], [10.344, 5.91, 5.619], [7.461, 5.685, 8.434], [9.013, 8.357, 5.882], [1.593, 8.544, 7.606], [6.76, 7.988, 10.4], [6.5, 4.325, 5.281], [5.595, 8.821, 9.622], [10.0, 9.951, 12.17], [5.953, 2.95, 5.883], [1.408, 8.005, 9.125], [4.652, 6.12, 13.712], [3.918, 0.04, 8.468], [0.155, 4.962, 13.055], [10.468, 3.699, 12.033], [4.187, 8.931, 8.824], [9.634, 3.344, 5.412], [9.035, 6.769, 6.084], [1.346, 0.962, 8.274], [7.952, 2.384, 13.522], [4.194, 3.326, 11.523], [6.416, 5.857, 5.703], [0.256, 8.748, 9.982], [2.049, 9.017, 6.123], [6.114, 2.19, 10.092], [10.226, 0.905, 8.305], [7.191, 6.592, 9.732], [4.352, 7.884, 7.575], [3.193, 3.701, 6.231], [1.093, 6.429, 9.164], [4.57, 6.867, 12.296], [0.735, 9.336, 5.266], [2.889, 8.459, 9.733], [3.897, 5.906, 11.147], [9.304, 1.963, 7.471], [5.367, 2.124, 11.56], [8.743, 6.346, 7.656], [9.842, 10.011, 7.578], [6.483, 2.37, 12.724], [4.4, 3.028, 5.318], [8.058, 8.966, 10.606], [3.531, 5.275, 6.712], [4.98, 4.404, 9.301], [3.62, 8.173, 12.55], [7.236, 1.981, 5.567], [2.794, 10.474, 6.231], [9.833, 9.723, 5.978], [7.792, 6.409, 5.128], [0.797, 1.982, 16.688], [9.034, 2.959, 12.434], [3.943, 6.858, 6.339], [9.703, 0.617, 9.83], [7.516, 4.09, 8.751], [8.197, 0.821, 14.07], [2.828, 7.73, 5.525], [3.059, 2.506, 7.354], [2.815, 0.906, 7.583], [4.645, 0.75, 11.883], [2.085, 2.909, 19.986], [4.119, 2.866, 18.35], [2.383, 4.259, 9.632], [1.697, 9.455, 14.325], [0.491, 5.66, 23.441], [0.391, 8.175, 18.219], [9.108, 4.48, 17.956], [0.475, 1.524, 19.737], [2.242, 8.325, 22.337], [7.489, 5.661, 23.441], [0.097, 1.485, 15.343], [7.439, 2.912, 18.109], [7.491, 6.913, 21.858], [4.78, 8.657, 15.262], [9.24, 8.324, 22.34], [5.859, 2.832, 20.236], [7.488, 4.189, 22.054], [5.737, 3.073, 22.344], [0.489, 9.44, 22.054], [9.238, 4.513, 23.869], [7.491, 0.409, 23.447], [7.488, 1.662, 21.866], [2.185, 0.353, 20.074], [0.49, 0.408, 23.448], [5.744, 9.762, 23.869], [2.24, 4.511, 23.871], [2.447, 4.195, 18.393], [4.085, 8.108, 18.24], [7.492, 9.442, 22.05], [7.371, 8.113, 18.115], [7.447, 6.753, 19.726], [7.288, 0.246, 18.006], [5.735, 1.705, 23.82], [9.256, 9.971, 16.446], [2.238, 6.953, 23.809], [0.499, 6.696, 19.675], [5.74, 6.956, 23.811], [3.988, 5.661, 23.44], [5.731, 4.134, 18.686], [3.986, 4.188, 22.051], [9.238, 9.76, 23.872], [9.241, 1.703, 23.82], [3.07, 8.053, 14.505], [5.778, 0.336, 20.069], [5.686, 9.458, 18.598], [2.237, 1.701, 23.822], [9.097, 9.235, 18.261], [5.737, 4.515, 23.866], [3.97, 1.406, 19.738], [5.771, 8.13, 20.2], [4.085, 0.125, 18.185], [2.238, 3.07, 22.346], [0.489, 6.912, 21.856], [3.99, 6.913, 21.856], [2.242, 9.759, 23.867], [9.154, 5.613, 19.678], [9.242, 6.954, 23.813], [0.596, 5.114, 18.221], [2.233, 8.062, 20.193], [0.49, 1.661, 21.864], [5.715, 5.572, 20.098], [9.363, 0.272, 19.544], [9.238, 3.073, 22.345], [3.988, 6.762, 19.719], [3.987, 1.662, 21.864], [5.742, 8.325, 22.337], [9.142, 8.065, 20.173], [3.992, 0.408, 23.447], [3.994, 9.441, 22.053], [9.268, 2.737, 20.217], [7.547, 1.529, 19.691], [0.49, 4.188, 22.054], [1.902, 3.172, 16.583], [9.095, 7.908, 14.421], [10.026, 9.852, 14.387], [1.228, 2.718, 12.228], [4.109, 5.348, 18.067], [1.21, 0.829, 17.787], [9.194, 5.397, 16.245], [7.178, 5.454, 18.02], [2.312, 5.612, 19.904], [10.304, 6.258, 14.706], [8.411, 1.523, 16.312], [6.133, 9.818, 13.413], [7.801, 3.129, 14.94], [6.807, 6.675, 15.687], [2.288, 9.414, 18.484], [2.081, 0.265, 11.857], [1.902, 6.515, 15.009], [2.634, 4.169, 14.043]]}, "structure_after_r2SCAN": {"cell_angstrom": [10.5, 10.5, 29.0], "elements": "O O O Si O Si O Si O O O Si Si O Si O Si O O Si O O O Si Si O O O Si Si O Si O Si O Si O Si O Si O O Si O Si O O O O Si O O O O O O O O O O Si O Si O Si O O O O O Si O O O O O Hf O Hf Hf Hf Hf O O O O Hf O O Hf O O Hf O O Hf O O Hf O O O Hf O O O O Hf O Hf Hf O O O Hf O Hf O Hf O Hf O O Hf O O O O O O O O O O Hf Hf O Hf O Hf O O Hf O O O Yb O O O O O O Yb Yb Ba O Ba Yb Ba O Ba", "tags": "000101100101110000010110110111000110101010011011010010101100001101010001111121112211212122222212221121112121221222111212111222212112112122122112111111111111111111", "positions_angstrom": [[5.747, 2.725, 7.472], [1.735, 3.892, 5.503], [0.318, 4.396, 7.65], [6.075, 3.341, 8.906], [6.294, 5.914, 7.332], [3.793, 4.636, 10.321], [10.376, 4.408, 10.326], [0.259, 4.372, 6.022], [9.318, 0.576, 5.242], [6.058, 7.645, 11.788], [5.131, 6.697, 5.236], [9.572, 9.738, 10.649], [0.866, 4.889, 9.149], [9.897, 3.029, 17.254], [8.843, 1.992, 5.902], [10.344, 5.91, 5.619], [7.461, 5.685, 8.434], [9.013, 8.357, 5.882], [1.593, 8.544, 7.606], [6.782, 8.034, 10.363], [6.5, 4.325, 5.281], [5.629, 8.863, 9.565], [9.983, 10.077, 12.129], [5.953, 2.95, 5.883], [1.416, 8.058, 9.134], [4.613, 6.324, 13.644], [3.918, 0.04, 8.468], [0.187, 5.18, 12.931], [10.455, 3.897, 11.943], [4.197, 8.94, 8.815], [9.634, 3.344, 5.412], [9.035, 6.769, 6.084], [1.346, 0.962, 8.274], [7.892, 2.678, 13.323], [4.125, 3.493, 11.454], [6.416, 5.857, 5.703], [0.281, 8.826, 9.983], [2.049, 9.017, 6.123], [5.975, 2.208, 10.03], [10.226, 0.905, 8.305], [7.193, 6.618, 9.717], [4.352, 7.884, 7.575], [3.193, 3.701, 6.231], [1.048, 6.504, 9.111], [4.539, 7.054, 12.226], [0.735, 9.336, 5.266], [2.905, 8.472, 9.721], [3.91, 6.078, 11.056], [9.304, 1.963, 7.471], [5.263, 2.281, 11.507], [8.743, 6.346, 7.656], [9.842, 10.011, 7.578], [6.432, 2.628, 12.55], [4.4, 3.028, 5.318], [8.081, 9.006, 10.554], [3.531, 5.275, 6.712], [4.989, 4.498, 9.247], [3.594, 8.364, 12.46], [7.236, 1.981, 5.567], [2.794, 10.474, 6.231], [9.833, 9.723, 5.978], [7.792, 6.409, 5.128], [0.68, 2.461, 16.324], [8.984, 3.224, 12.253], [3.943, 6.858, 6.339], [9.677, 0.668, 9.809], [7.516, 4.09, 8.751], [8.153, 1.138, 13.887], [2.828, 7.73, 5.525], [3.059, 2.506, 7.354], [2.815, 0.906, 7.583], [4.551, 0.928, 11.923], [1.912, 3.453, 19.554], [3.96, 3.407, 17.943], [2.389, 4.393, 9.557], [1.727, 9.693, 14.272], [0.317, 6.244, 22.992], [0.213, 8.685, 17.849], [8.973, 4.898, 17.752], [0.315, 2.069, 19.319], [2.068, 8.908, 21.888], [7.316, 6.245, 22.992], [0.068, 1.909, 14.966], [7.281, 3.374, 17.723], [7.318, 7.497, 21.409], [4.858, 8.964, 15.076], [9.066, 8.908, 21.891], [5.688, 3.372, 19.814], [7.315, 4.773, 21.605], [5.564, 3.657, 21.895], [0.316, 10.023, 21.605], [9.065, 5.097, 23.42], [7.318, 0.992, 22.998], [7.314, 2.246, 21.417], [2.023, 0.898, 19.678], [0.316, 0.991, 22.999], [5.571, 10.345, 23.42], [2.066, 5.094, 23.422], [2.307, 4.754, 18.006], [3.883, 8.641, 17.812], [7.319, 10.026, 21.601], [7.215, 8.603, 17.718], [7.279, 7.277, 19.33], [7.132, 0.72, 17.624], [5.561, 2.289, 23.371], [9.185, 10.477, 16.199], [2.065, 7.537, 23.36], [0.369, 7.217, 19.285], [5.566, 7.54, 23.362], [3.815, 6.244, 22.991], [5.568, 4.668, 18.299], [3.813, 4.771, 21.602], [9.064, 10.343, 23.423], [9.068, 2.287, 23.371], [3.112, 8.306, 14.439], [5.591, 0.871, 19.62], [5.498, 9.972, 18.149], [2.064, 2.284, 23.373], [8.912, 9.735, 17.973], [5.564, 5.099, 23.417], [3.79, 1.935, 19.31], [5.589, 8.678, 19.755], [3.915, 0.662, 17.756], [2.064, 3.654, 21.897], [0.316, 7.496, 21.407], [3.817, 7.497, 21.407], [2.069, 10.342, 23.418], [9.019, 6.198, 19.338], [9.069, 7.538, 23.364], [0.441, 5.611, 17.894], [2.069, 8.6, 19.773], [0.316, 2.244, 21.415], [5.547, 6.118, 19.692], [9.183, 0.846, 19.172], [9.064, 3.656, 21.896], [3.835, 7.311, 19.3], [3.813, 2.245, 21.415], [5.569, 8.908, 21.888], [8.949, 8.636, 19.777], [3.818, 0.992, 22.998], [3.821, 10.024, 21.604], [9.096, 3.351, 19.751], [7.35, 2.04, 19.303], [0.316, 4.771, 21.605], [1.748, 3.683, 16.248], [9.143, 8.209, 14.338], [10.045, 10.172, 14.293], [1.2, 2.893, 12.101], [3.978, 5.888, 17.668], [1.103, 1.322, 17.416], [9.086, 5.67, 15.967], [7.085, 5.912, 17.706], [2.183, 6.156, 19.5], [10.349, 6.534, 14.567], [8.276, 1.96, 16.068], [6.205, 10.051, 13.28], [7.671, 3.494, 14.683], [6.864, 6.973, 15.35], [2.111, 9.946, 18.084], [2.035, 0.461, 11.821], [1.949, 6.763, 14.893], [2.656, 4.386, 13.867]]}, "run_times": ["melt and quench of 2 cells with the learned potential PET-MAD, 64 runs (162 atoms): 2,030 to 5,521 s each on 4 vCPUs (AMD EPYC, Intel Xeon).", "r²SCAN relaxation in VASP, 128 runs (162 atoms): 865 to 6,816 s each on 16 vCPUs (AMD EPYC, Intel Xeon).", "HSE06 single point in VASP, 4 runs (162 atoms): 1,138 to 2,024 s each on 16 vCPUs (AMD EPYC, Intel Xeon)."]}